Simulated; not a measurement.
{"property": "capture of carriers at a defect's level", "host": "Hf₀.₅Zr₀.₅O₂ in hafnia's polar orthorhombic form, with Hf and Zr in alternate (001) planes", "formula": "HfZrO4", "space_group": "Pc", "defect": "Ta on a site of Hf next to Y on a site of Hf", "symbol": "Ta_Hf–Y_Hf", "level": "(0/-1)", "series": ["Capture at the levels of Ta_Hf–Y_Hf in Hf₀.₅Zr₀.₅O₂ in hafnia's polar orthorhombic form, with Hf and Zr in alternate (001) planes", "Capture at the (0/-1) level of Ta_Hf in Hf₀.₅Zr₀.₅O₂ in hafnia's polar orthorhombic form, with Hf and Zr in alternate (001) planes, alone and with a neighbouring defect", "Capture at the (0/-1) level of Y_Hf in Hf₀.₅Zr₀.₅O₂ in hafnia's polar orthorhombic form, with Hf and Zr in alternate (001) planes, alone and with a neighbouring defect"], "method": "Every value is calculated by DFT, and not measured, in our plane-wave PAW DFT code. Each is under its method's name: the screened hybrid HSE06; DD-r²SCAN, which is r²SCAN with a share of 1/ε∞ = 0.205 of unscreened exact exchange; the middle-range hybrid HISS; or plain r²SCAN, whose gap is too narrow. The cell has 144 sites, on r²SCAN's lattice, with one mean-value k-point and smooth cutoffs centred on 510 eV (HSE06 and HISS) and 540 eV (DD-r²SCAN and r²SCAN). Each charge's start came from a search of many sites, shapes and spins in r²SCAN and HSE06, on an earlier build. HSE06 relaxed those starts. To find two states that a downhill path joins, one charge's structure is then given the other charge and relaxed. Each method relaxed both states at those spins, and followed each along the line through the minima, with closed shells kept unpolarised. Lower electronic states were searched for at both minima's structures, and not at the other points. The points take a looser SCF tolerance than the default, which moved a test's energy by under 0.2 meV. Where the carrier leaves its orbital on the defect, the difference of the two curves is extended as a straight line. Levels have Kumagai and Oba's correction (Phys. Rev. B 89, 195205), and count from that method's own band edges. The ions beyond the cell are added, as a second vibration that a point charge displaces, to the relaxation energies, Huang–Rhys factors, light, barriers and cross-sections. Cross-sections follow Alkauskas, Yan and Van de Walle (Phys. Rev. B 90, 075202), on each method's anharmonic curves. All take HSE06's electron–phonon coupling with the bands within 26 meV of the edge, uncorrected for the cell's charge, and a point charge's Sommerfeld factor at HSE06's harmonic mean mass. That analysis is by our own code. There is no spin–orbit coupling, dispersion term, vibrational entropy or narrowing of the gap by vibrations.", "lab_check": {"result": "This kind missed most of the marks that were set before it was compared with measurements. Only its levels passed. The figures are HSE06's, mostly for Si, Ge and GaN, and no gate oxide or silicon nitride was checked.", "levels": "Passed in HSE06 and DD-r²SCAN, and missed in the other two. 55 of 57 were found, and missed by 0.13 eV on average (10% of the gap), and by up to 0.67. DD-r²SCAN's missed by 0.13, HISS's by 0.18 and r²SCAN's by 0.28. Differences within a host missed by 0.14 eV, which is 90% of their mean size, though those over 0.2 eV had the right sign in 93% of pairs. The only three in oxides (Ga₂O₃ and ZnO) were all about 0.4 eV too shallow (34 to 71% of their depth). HSE06's gaps of GaN and AlN are 8% too narrow, and the other hybrids' 5 to 16% too wide. Oxides' gaps may be further off.", "relaxation_energies": "Missed. 20 were too large by 0.17 eV on average (53% of the measured mean), as an offset and not a factor, and the other hybrids' were larger still. In GaN about 0.07 eV of that comes from how the measured ones are defined. Changes within a host were good to 28%, and those over 0.1 eV had the right sign in 96% of pairs. Ten phonon energies were 37% too low, largely as they leave out the ions beyond the cell.", "light": "Missed. All 16 energies were too low, by 0.45 eV on average (17%; DD-r²SCAN's missed by 12% and HISS's by 11%) and by up to 1.3 in ZnO, though changes over 0.2 eV within a host all had the right sign. Ten widths in GaN were within 11% on average, but their order was unreliable.", "cross_sections": "Missed badly. 30 of 44 got a value. The 16 that release under three times their relaxation energy were off by a median factor of 10, and by up to 10⁵. The other 14 were off by a median factor of about 6,000, and by up to 10¹⁰ or more, nearly all too low, as were all 7 at attractive centres.", "barriers": "Missed. The cross-sections' own had a value for only 11, which missed by 0.02 eV on average, or as much as their size. Of the 16 classical barriers on the curves, 8 were under 0.1 eV, and the rest were 0.12 to 2.3 eV. So a high barrier or a small cross-section here doesn't show that the real capture is slow."}, "known_error": "A random sample, of 69 levels of 25 defects, was repeated in HSE06 in a cell about twice as large, at one k-point. In gaps over 2 eV the levels moved by 0.3% of the gap on average, the relaxation energies by 1.5% of their mean and the barriers by 5% of theirs. In narrower gaps those were 1.3%, 7% and 27%, the last mostly in a few cases. Cross-sections typically moved under twofold, but at worst by over 10⁵ (in Ge). By the later, fuller set of those repeats, about one in nine distances between the minima, and one in seven Huang–Rhys factors, moved by 10% or more. Searching 26 crossings in all coordinates changed their barriers by about 20% of their mean, and lowered 5 by over 0.1 eV. In a small cell, VASP's HSE06 repeated 172 sums of the two relaxation energies to 0.3% of their mean in the wider gaps, and to 0.5% in the narrower. In one more it ended in another electronic state, and was 55% higher. A barrier that rests on an extended curve is rough. Searching 61 defects again, with three times the random moves, found a lower state at 7 of their 183 stable charges (4%).", "definitions": "Q is the mass-weighted distance along the straight line from the higher charge's minimum (x = 0) to the lower's (x = 1). A charge's relaxation energy is its energy at the other's structure above its own minimum. Its phonon energy is from the cell's curvature along Q about that minimum, and its Huang–Rhys factor counts the phonons in its relaxation. A barrier on the curves is the least classical energy at which the two states meet, with the carrier at its band's edge. Tunnelling or a crossing off the line can make a real activation energy far lower, and a repulsive centre's field adds to it. Marcus's is (released − λ)²/4λ, for the mean relaxation energy λ, where the two are within twofold. A capture is inverted if it releases more than the final charge's relaxation energy. Light's energies are vertical ones, between the level and that band's edge. They're given where they lie in the gap and both charges keep the carrier on the defect, and don't show that it glows. A width is at half height, for a Gaussian. It takes one vibration along the line for all those in the cell, and so is narrower than they would give wherever soft and stiff ones both take part. A cross-section is for direct capture by many phonons alone, into one final structure, and is the coefficient over √(3kT/m), with the density-of-states mass. It leaves out capture through excited or hydrogen-like states, other vibrations, Auger capture and light, so a real one can be far larger. The carrier is taken to be in its band, though many oxides trap holes by themselves. A host's atom between the sites, with an empty site beside it, has sometimes just swung aside by about 1 Å, with its bonds whole. A small v is a vacancy.", "notes_with_values_in_HSE06_unless_they_name_another_method": ["In this host HSE06 traps a hole with no defect, about 0.35 eV from its band's edge. So a defect binds one only by as much as its level is deeper than that.", "Some of these results are doubtful; see the notes after them."], "band_gap_eV": {"HSE06": 5.62, "DD-r²SCAN": 6.33, "HISS": 6.49, "r²SCAN": 4.47}, "level_above_valence_band_eV": {"HSE06": 4.79, "DD-r²SCAN": 5.12, "HISS": 5.31, "r²SCAN": 4.06}, "distance_between_the_minima_u½Å": {"HSE06": 1.41, "DD-r²SCAN": 1.42, "HISS": 1.4, "r²SCAN": 1.33}, "longest_move_of_an_atom_Å": {"HSE06": 0.11, "DD-r²SCAN": 0.12, "HISS": 0.11, "r²SCAN": 0.11}, "part_of_each_relaxation_energy_from_ions_beyond_the_cell_eV": 0.29, "states": [{"charge": 0, "net_spin_μB": 0, "structure_in_HSE06": "One Ta lies on a 7-fold site of Hf, with 7 O at 1.93 to 2.19 Å. One Y lies on a 7-fold site of Hf, with 7 O at 2.19 to 2.34 Å. Those two atoms are 3.74 Å apart.", "relaxation_energy_eV": {"HSE06": 0.89, "DD-r²SCAN": 0.93, "HISS": 0.99, "r²SCAN": 0.76}, "phonon_energy_meV": {"HSE06": 51, "DD-r²SCAN": 53, "HISS": 56, "r²SCAN": 48}, "Huang_Rhys_factor": {"HSE06": 15.0, "DD-r²SCAN": 16.0, "HISS": 16.0, "r²SCAN": 13.0}}, {"charge": -1, "net_spin_μB": 1, "structure_in_HSE06": "One Ta lies on a 7-fold site of Hf, with 7 O at 2.02 to 2.23 Å. One Y lies on a 7-fold site of Hf, with 7 O at 2.18 to 2.35 Å. Those two atoms are 3.73 Å apart.", "relaxation_is_a_rough_one_from_an_extended_curve_in": "r²SCAN", "relaxation_energy_eV": {"HSE06": 0.82, "DD-r²SCAN": 0.88, "HISS": 0.95, "r²SCAN": 0.65}, "phonon_energy_meV": {"HSE06": 48, "DD-r²SCAN": 50, "HISS": 53, "r²SCAN": 44}, "Huang_Rhys_factor": {"HSE06": 14.0, "DD-r²SCAN": 15.0, "HISS": 16.0, "r²SCAN": 12.0}}], "electron_capture": {"reaction": "Ta_Hf–Y_Hf(0) + e⁻ → Ta_Hf–Y_Hf(-1)", "centre": "neutral", "energy_released_eV": {"HSE06": 0.82, "DD-r²SCAN": 1.21, "HISS": 1.18, "r²SCAN": 0.4}, "barrier_rests_on_an_extended_curve_in": "DD-r²SCAN and r²SCAN", "barrier_on_the_curves_eV": {"HSE06": 0.0, "DD-r²SCAN": 0.04, "HISS": 0.01, "r²SCAN": 0.03}, "Marcus's_barrier_eV": {"HSE06": 0.0, "DD-r²SCAN": 0.03, "HISS": 0.01, "r²SCAN": 0.03}, "emitted_light_eV": {"DD-r²SCAN": 0.33, "HISS": 0.23}, "absorbed_light_that_frees_the_carrier_eV": {"HSE06": 1.71, "DD-r²SCAN": 2.14, "HISS": 2.17, "r²SCAN": 1.17}, "direct_multiphonon_cross_section_at_300_K_cm²": {"HSE06": 5.9e-16, "DD-r²SCAN": 2.8e-16, "HISS": 4e-16, "r²SCAN": 2.3e-16}, "its_range_among_the_hybrids_in_decades": 0.3, "in_HSE06": {"coupling_eV_per_u½Å": 0.0097, "coupling_taken_at": "Ta_Hf–Y_Hf(-1)", "Sommerfeld_factor_at_300_K": 1.0, "coefficient_at_300_K_cm³_per_s": 5.1e-09, "cross_section_cm²": {"150 K": 8.9e-16, "450 K": 4.3e-16}, "its_activation_energy_near_300_K_eV": -0.02}}, "hole_capture": {"reaction": "Ta_Hf–Y_Hf(-1) + h⁺ → Ta_Hf–Y_Hf(0)", "centre": "attractive", "energy_released_eV": {"HSE06": 4.79, "DD-r²SCAN": 5.12, "HISS": 5.31, "r²SCAN": 4.06}, "barrier_on_the_curves_eV": {"HSE06": "over 2.5", "DD-r²SCAN": "over 2.5", "HISS": "over 2.5", "r²SCAN": "over 2.5"}, "Marcus's_barrier_eV": {"HSE06": "over 2.5", "DD-r²SCAN": "over 2.5", "HISS": "over 2.5", "r²SCAN": "over 2.5"}, "emitted_light_eV": {"HSE06": 3.91, "DD-r²SCAN": 4.19, "HISS": 4.32, "r²SCAN": 3.3}, "its_width_at_0_K_eV": {"HSE06": 0.55, "DD-r²SCAN": 0.56, "HISS": 0.58, "r²SCAN": 0.51}, "absorbed_light_that_frees_the_carrier_eV": {"HSE06": 5.61, "DD-r²SCAN": 6.0, "HISS": 6.27}, "doubts_on_the_cross_section": "In HSE06 the capture releases over three times its relaxation energy, where one vibration gives far too little, and other routes usually take over. An attractive centre often captures much faster through its hydrogen-like states.", "direct_multiphonon_cross_section_at_300_K_cm²": {"HSE06": "under 1e-24", "DD-r²SCAN": "under 1e-24", "HISS": "under 1e-24", "r²SCAN": "under 1e-24"}, "in_HSE06": {"coupling_eV_per_u½Å": 0.005, "coupling_taken_at": "Ta_Hf–Y_Hf(0)", "Sommerfeld_factor_at_300_K": 9.0}}, "agreement_between_methods": {"the_level_lies": {"in the gap's upper half": "HSE06, DD-r²SCAN, HISS and r²SCAN"}, "the_lower_barrier_on_the_curves_is": {"the electron's": "HSE06, DD-r²SCAN, HISS and r²SCAN"}, "the_electron's_capture_is": {"inverted": "HSE06, DD-r²SCAN and HISS", "not inverted": "r²SCAN"}, "the_hole's_capture_is": {"inverted": "HSE06, DD-r²SCAN, HISS and r²SCAN"}, "range_of_λ_among_the_hybrids_as_percent_of_its_mean": 13}, "atoms_in_HSE06": {"orbital_that_takes_the_carrier": "By Löwdin's projections at x = 0.5 and one k-point, which can make like atoms differ, it has 67% on Ta1 (mostly d), and 2% on the half of the atoms that is furthest from the defect.", "bonds_and_near_distances_that_change_most_Å_from_0_to_-1": ["O1–Ta1 1.934 → 2.039", "Zr1–O1 2.265 → 2.168", "O3–Ta1 2.050 → 2.145", "Zr2–O5 2.342 → 2.252", "Hf1–O3 2.301 → 2.214", "O1–Hf2 2.231 → 2.146"], "columns": "atom | place at x = 0, in Å from the defect's middle | move to x = 1, in Å | moments at x = 0 and 1, in μB | Bader charges likewise", "nearest_atoms": ["Ta1 | -1.29 -1.35 -0.03 | 0.01 -0.01 0.01 | 0.00 0.70 | 3.11 2.69", "Y1 | 1.29 1.35 0.03 | -0.01 -0.01 0.00 | 0.00 0.01 | 2.28 2.27", "O1 | -2.17 0.25 -0.67 | -0.06 0.04 -0.05 | 0.00 0.02 | -1.33 -1.37", "O2 | 0.34 -0.47 -0.73 | 0.04 -0.01 -0.02 | 0.00 0.02 | -1.35 -1.36", "O3 | -0.34 -2.71 -1.23 | 0.09 -0.06 -0.04 | 0.00 0.03 | -1.35 -1.37", "O4 | -0.80 -0.33 1.69 | 0.03 0.03 0.04 | 0.00 0.01 | -1.35 -1.36", "O5 | -2.62 -2.29 1.24 | -0.07 0.01 0.04 | 0.00 0.02 | -1.37 -1.38", "O6 | -2.85 -2.28 -1.22 | -0.03 -0.03 -0.02 | 0.00 0.02 | -1.37 -1.38", "O7 | -0.07 -2.66 1.24 | -0.01 -0.02 0.01 | 0.00 0.01 | -1.38 -1.38", "O8 | -0.13 2.43 1.34 | 0.00 0.01 0.00 | 0.00 0.00 | -1.39 -1.39", "O9 | 3.10 0.28 -0.81 | 0.02 0.01 0.02 | 0.00 0.00 | -1.38 -1.38", "O10 | 1.88 0.34 1.96 | 0.01 0.01 0.01 | 0.00 0.00 | -1.36 -1.37", "O11 | 2.45 2.80 -1.31 | 0.00 0.00 0.00 | 0.00 0.00 | -1.40 -1.40", "O12 | 2.61 2.76 1.32 | 0.00 0.00 0.00 | 0.00 0.00 | -1.39 -1.39", "Hf1 | 1.33 -3.70 0.01 | 0.00 0.01 -0.02 | 0.00 0.01 | 2.78 2.77", "Zr1 | -1.63 1.38 -2.55 | -0.02 -0.03 0.03 | 0.00 0.01 | 2.74 2.73", "Hf2 | -3.97 1.36 0.04 | 0.03 -0.01 -0.02 | 0.00 0.01 | 2.78 2.77", "Zr2 | -4.28 -1.30 2.57 | 0.00 -0.01 -0.01 | 0.00 0.01 | 2.74 2.73"]}, "curves_in_HSE06": {"columns": "x | Q in u½Å | the cell's energy in eV above its own minimum, of Ta_Hf–Y_Hf(0) | of Ta_Hf–Y_Hf(-1). Brackets mark a point that the curve leaves out, as one charge's electrons are changing their state there or before it, and a dash one that wasn't obtained.", "points": ["-1.92 | -2.71 | 2.617 | –", "-1.44 | -2.03 | 1.414 | –", "-0.96 | -1.35 | 0.611 | –", "-0.48 | -0.67 | 0.146 | (0.971)", "0.00 | 0.00 | 0.000 | 0.530", "0.25 | 0.35 | 0.039 | 0.304", "0.50 | 0.70 | 0.153 | 0.136", "0.75 | 1.06 | 0.340 | 0.034", "1.00 | 1.41 | 0.599 | 0.000", "1.50 | 2.12 | 1.333 | 0.142", "2.04 | 2.87 | 2.403 | 0.601", "2.58 | 3.64 | 3.803 | 1.402", "3.15 | 4.44 | 5.601 | 2.604"]}, "host_crystal": {"primitive_cell_Å": ["0.0000 5.0511 0.0000", "-0.0077 0.0000 5.0781", "5.2654 0.0000 -0.0080"], "supercell_matrix": [[-2, 1, -1], [1, -2, -1], [-1, -2, 1]], "nearest_image_Å": 12.5, "means_over_directions_in_r²SCAN": {"optical_permittivity": 4.88, "static_permittivity": 23.6, "mean_longitudinal_optical_phonon_meV": 83}, "masses_of_one_band_and_valley_in_HSE06": {"electron": {"density_of_states": 1.8, "harmonic_mean": 1.8}, "hole": {"density_of_states": 2.5, "harmonic_mean": 1.7}}}, "notes_on_the_results": {"notes_with_values_in_HSE06_unless_they_name_another_method": ["This Ta_Hf–Y_Hf(0) lies 0.05 eV above the lowest that was found at that charge. The level between the two charges' lowest states is at 4.85 eV from the valence band's edge."]}, "run_times": ["HSE06 relaxation and search for lower electronic states in our DFT code, 3 runs (144 atoms): 28 to 49 s each on one H100.", "HSE06 in our DFT code: both charges' relaxations, the points of both curves, and the searches for lower electronic states (144 atoms): 229 s on one H100.", "HSE06 relaxation of the perfect supercell, and band edges in the primitive cell, in our DFT code (144 atoms): 24 s on one H200.", "HSE06 electron–phonon couplings with the band edges in our DFT code (144 atoms): 173 s on one H100.", "DD-r²SCAN in our DFT code: both charges' relaxations, the points of both curves, and the searches for lower electronic states (144 atoms): 344 s on one H100.", "DD-r²SCAN relaxation of the perfect supercell, and band edges in the primitive cell, in our DFT code (144 atoms): 24 s on one H200.", "HISS in our DFT code: both charges' relaxations, the points of both curves, and the searches for lower electronic states (144 atoms): 334 s on one H100.", "HISS relaxation of the perfect supercell, and band edges in the primitive cell, in our DFT code (144 atoms): 34 s on one H200.", "r²SCAN in our DFT code: both charges' relaxations, the points of both curves, and the searches for lower electronic states (144 atoms): 964 s on 32 vCPUs (Intel Xeon 6975P-C).", "r²SCAN relaxation of the perfect supercell, and band edges in the primitive cell, in our DFT code (144 atoms): 17 s on 32 vCPUs (AMD EPYC)."]}